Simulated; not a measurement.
{"formula": "Sc12FeAl3", "space_group": "Cmmm", "property": "relaxed structure and formation energy", "method": {"name": "r²SCAN", "program": "dft", "known_error": "On magnetic metals in our tests, it missed measured formation enthalpies by 0.08 eV per atom and volumes by 2% on average. Its competing phases and elements may have used any of our builds. Put on one zero, their energies agreed within 0.13 meV per atom in nine of ten, but about one magnetic run in fifty ended in another state."}, "notes": ["A learned potential took the relaxation's first steps, and DFT finished it. No distortion of lower symmetry was looked for, except any that an order of spins or orbitals brings, so the crystal may be unstable against one.", "The hull is built from a list of measured and predicted phases of these elements, in the same method. Most of those were relaxed by a learned potential and then loosely by DFT, which in a few left the potential's cell as it was.", "In our tests the cohesive energies of 22 transition metals missed by 0.4 eV per atom on average, and a compound carries its elements' errors in proportion.", "The states at the Fermi level are averaged over about 0.1 eV.", "A label such as Sc1 counts that element's sites, in the structure's order.", "The formation energy is relative to hcp Sc (ferromagnetic in r²SCAN, unlike the real metal; the moments lower that metal by about 40 meV per Sc atom), ferromagnetic bcc Fe and fcc Al.", "Our list of phases has no other structure of this formula, so none was compared.", "r²SCAN puts the magnetic metals Cr, Fe and Co too low in energy beside many of their compounds, so one that has been made can seem unstable, most of all where that element is among its competing phases. In our tests, the formation energies of CoSb, Co₂P, Zr₂Co, HfCo₂, FeGe, FeSi and Cr₃Si lay about 0.1 to 0.2 eV per atom above measured ones, but those of Pt's alloys with Cr or Fe (CrPt₃, FePt, FePt₃ and Fe₃Pt) lay about as far below.", "r²SCAN can give a metal moments that are too large, or that the real one lacks, and can choose the wrong order."], "structure": {"cell": {"a": 8.872, "b": 34.982, "c": 4.457}, "sites": [["Sc", "4e", 0.25, 0.25, 0], ["Sc", "4g", 0.2315, 0, 0], ["Sc", "4i", 0, 0.0622, 0], ["Sc", "4i", 0, 0.1862, 0], ["Sc", "4i", 0, 0.3137, 0], ["Sc", "4i", 0, 0.4435, 0], ["Sc", "8p", 0.2461, 0.3754, 0], ["Sc", "8q", 0.248, 0.4406, 0.5], ["Sc", "8q", 0.2497, 0.3139, 0.5], ["Fe", "2c", 0.5, 0, 0.5], ["Fe", "2d", 0, 0, 0.5], ["Al", "4j", 0, 0.124, 0.5], ["Al", "4j", 0, 0.2499, 0.5], ["Al", "4j", 0, 0.3768, 0.5]], "relaxed_in": "r²SCAN", "before_relaxation": {"source": "a calculated one from the Alexandria database", "space_group": "P4/mmm", "cell": {"a": 4.412, "c": 17.534}, "sites": [["Sc", "1a", 0, 0, 0], ["Sc", "1b", 0, 0, 0.5], ["Sc", "2g", 0, 0, 0.2468], ["Sc", "4i", 0, 0.5, 0.1172], ["Sc", "4i", 0, 0.5, 0.3738], ["Fe", "1c", 0.5, 0.5, 0], ["Al", "1d", 0.5, 0.5, 0.5], ["Al", "2h", 0.5, 0.5, 0.2473]]}}, "values": {"formation_energy_eV_per_atom": -0.156, "energy_above_hull_meV_per_atom": 81, "cohesive_energy_eV_per_atom": 4.14, "band_gap_eV": 0.0, "states_at_fermi_level_per_eV_per_atom": 0.78, "unenhanced_sommerfeld_coefficient_mJ_per_K2_per_mol_of_atoms": 1.85, "density_g_per_cm3": 3.25, "volume_Å3_per_atom": 21.61, "magnetic_order": "ferrimagnetic", "kind_of_order_is_decided_in_this_method": true, "net_moment_μB_per_formula_unit": 1.97, "dimensions_of_bonding": 3, "is_polar": false, "nearest_neighbours_Å": {"Sc–Fe": 2.98, "Sc–Sc": 2.99, "Sc–Al": 3.1}, "neighbours": {"Sc1, Sc4, Sc7 and Sc9": "4 Al at 3.11 to 3.17 Å and 8 Sc at 3.07 to 3.23 Å [cuboctahedron]", "Sc2": "8 Sc (2 at 2.99, 4 at 3.05 and 2 at 3.09 Å) and 4 Fe (2 at 3.03 and 2 at 3.26 Å) [cuboctahedron]", "Sc3 and Sc8": "8 Sc at 2.99 to 3.19 Å, 2 Al at 3.10 to 3.18 Å and 2 Fe at 3.03 to 3.11 Å [cuboctahedron]", "Sc5": "8 Sc (2 at 3.07 and 6 at 3.14 Å) and 4 Al (2 at 3.14 and 2 at 3.16 Å) [cuboctahedron]", "Sc6": "2 Fe at 2.98 Å, 8 Sc (2 at 3.09, 4 at 3.13 and 2 at 3.23 Å) and 2 Al at 3.23 Å [cuboctahedron]", "Fe1 and Fe2": "12 Sc at 2.98 to 3.26 Å [cuboctahedron]", "Al1, Al2 and Al3": "12 Sc at 3.10 to 3.23 Å [cuboctahedron]"}, "lowest_mixture_of_other_formulas": [{"formula": "Sc3Al", "space_group": "P6_3/mmc", "share_of_atoms": 0.75, "formation_energy_eV_per_atom": -0.295, "structure_is_from": "the Materials Project"}, {"formula": "Sc", "share_of_atoms": 0.156}, {"formula": "ScFe2", "space_group": "Fd-3m", "share_of_atoms": 0.094, "formation_energy_eV_per_atom": -0.164, "structure_is_from": "the Materials Project"}], "energy_above_that_mixture_meV_per_atom": 81}, "notes_on_the_results": {"notes": ["The crystal's relaxation began in space group P4/mmm with 16 atoms in the primitive cell, and didn't keep that symmetry."]}, "run_times": {"relaxation_and_ground_state": ["The learned potential PET-OMat, first guess at the structure, which DFT may not use (16 atoms): 7 s on 4 vCPUs (Intel Xeon).", "r²SCAN single point (16 atoms, 32 k-points, spin-polarised): 48 s on 4 vCPUs (Intel Xeon).", "r²SCAN relaxation, 3 runs (spin-polarised): from 41 s (16 atoms, 144 k-points, 5 steps) to 76 s (32 atoms, 80 k-points, 6 steps) on 16 vCPUs, summing to 2.8 min.", "r²SCAN single point (16 atoms, 243 k-points, light settings): 23 s on 4 vCPUs (Intel Xeon).", "r²SCAN single point, 14 runs (spin-polarised): from 8 s (16 atoms, 243 k-points, light settings) to 3.6 min (32 atoms, 320 k-points) on 16 vCPUs, summing to 16 min.", "r²SCAN single point with band energies (32 atoms, 320 k-points, bands at 77 k-points, spin-polarised): 7.3 min on 16 vCPUs (Intel Xeon).", "Together these used 6.9 vCPU-hours."]}}